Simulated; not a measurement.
{"formula": "C30H30O6S2", "space_group": "C2", "property": "Bader charges", "method": {"name": "r²SCAN+rVV10, with Bader's analysis of the density", "program": "our DFT code", "known_error": "In our tests on over 100 crystals, our DFT code's and VASP's mean charges of an element differed by 0.01 e in the median, and by about 0.3 e at most, in perchlorates, where our DFT code's match a calculation with all the electrons."}, "notes": ["Sites are numbered by element in the order of the structure's list, and are given only where an element's atoms differ by 0.05 e or more.", "A Bader charge is not an oxidation state: in a salt it's usually smaller, and in an alloy it also counts how the atoms share the space.", "Our own script averages the atoms' charges, and gives any maximum of the density on a bond between two like atoms of a non-metal or metalloid to those atoms.", "The remaining notes are on the crystal's structure and ground state.", "In a crystal of molecules, the gap in r²SCAN+rVV10 was typically 35 to 45% narrower than by G₀W₀ in our tests."], "values": {"mean_charges_e": {"C": 0.09, "H": 0.06, "O": -1.21, "S": 1.37}, "charges_of_unlike_sites_e": {"C1": 0.0, "C2": 0.46, "C3": 1.02, "C4": -0.05, "C5": 0.56, "C6": -0.04, "C7": -0.01, "C8": -0.02, "C9": -0.03, "C10": -0.02, "C11": -0.02, "C12": -0.04, "C13": -0.01, "C14": -0.2, "C15": -0.22, "H1": 0.03, "H2": 0.11, "H3": 0.03, "H4": 0.03, "H5": 0.04, "H6": 0.08, "H7": 0.05, "H8": 0.08, "H9": 0.1, "H10": 0.09, "H11": 0.03, "H12": 0.06, "H13": 0.04, "H14": 0.02, "H15": 0.06, "O1": -1.15, "O2": -1.34, "O3": -1.13}, "mean_basin_volumes_Å3": {"C": 10.1, "H": 6.6, "O": 15.4, "S": 15.2}}, "structure": {"cell": {"a": 13.338, "b": 10.457, "c": 9.907, "beta": 113.39}, "sites": [["C", "4c", 0.0594, 0.0107, 0.0447], ["C", "4c", 0.0704, 0.742, 0.3758], ["C", "4c", 0.0828, 0.8524, 0.7838], ["C", "4c", 0.111, 0.1061, 0.1478], ["C", "4c", 0.1227, 0.9104, 0.0276], ["C", "4c", 0.1432, 0.4898, 0.1896], ["C", "4c", 0.1623, 0.3836, 0.4266], ["C", "4c", 0.1754, 0.5791, 0.1109], ["C", "4c", 0.171, 0.1374, 0.6659], ["C", "4c", 0.2018, 0.4741, 0.3412], ["C", "4c", 0.223, 0.1016, 0.2312], ["C", "4c", 0.2044, 0.0479, 0.5886], ["C", "4c", 0.2149, 0.5, 0.7833], ["C", "4c", 0.2336, 0.9043, 0.1162], ["C", "4c", 0.2324, 0.1539, 0.8151], ["H", "4c", 0.0332, 0.9391, 0.7429], ["H", "4c", 0.0615, 0.1839, 0.1603], ["H", "4c", 0.1048, 0.823, 0.4496], ["H", "4c", 0.0837, 0.4156, 0.4253], ["H", "4c", 0.0901, 0.6542, 0.4399], ["H", "4c", 0.0705, 0.4324, 0.1342], ["H", "4c", 0.1038, 0.738, 0.2914], ["H", "4c", 0.0983, 0.1951, 0.612], ["H", "4c", 0.1285, 0.5922, -0.0058], ["H", "4c", 0.1274, 0.4951, 0.7204], ["H", "4c", 0.1471, 0.2883, 0.378], ["H", "4c", 0.1681, 0.8702, 0.8024], ["H", "4c", 0.1582, 0.0371, 0.471], ["H", "4c", 0.22, 0.3762, 0.5407], ["H", "4c", 0.2631, 0.1781, 0.3073], ["O", "4c", 0.0459, 0.7514, 0.689], ["O", "4c", 0.072, 0.3035, 0.8163], ["O", "4c", 0.0775, 0.8176, 0.923], ["S", "4c", 0.1886, 0.2737, 0.9115]], "relaxed_in": "r²SCAN+rVV10", "starting_structure": "a measured one from the Crystallography Open Database"}, "ground_state": {"method": "r²SCAN+rVV10", "program": "our DFT code", "energy_above_hull_meV_per_atom": 228, "magnetic_order": "none"}, "notes_on_the_results": {"notes": ["The remaining notes are on the crystal's structure and ground state.", "Its volume ends 9% smaller than in the measured structure from which it began. The calculation leaves out thermal and zero-point expansion."]}, "run_times": {"this_property": ["Our DFT code, r²SCAN+rVV10 single point with Bader charges (68 atoms, 60 k-points): 60 s on 16 vCPUs (Intel Xeon)."]}}